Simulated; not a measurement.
{"formula": "Sr2MgS3", "space_group": "Pnma", "property": "band gap", "method": {"name": "HSE06, without phonons or spin–orbit coupling, but for the values that name the coupling", "program": "dft", "known_error": "In our tests on 150 semiconductors to which it gave 1 to 4 eV, HSE06 missed the measured gap by 0.3 eV on average, and was up to about 1 eV too narrow in ionic ones."}, "structure": {"cell": {"a": 8.663, "b": 4.122, "c": 16.564}, "sites": [["Sr", "4c", 0.0934, 0.25, 0.2178], ["Sr", "4c", 0.2161, 0.25, 0.9516], ["Mg", "4c", 0.1081, 0.25, 0.6247], ["S", "4c", 0.0357, 0.25, 0.4031], ["S", "4c", 0.1648, 0.25, 0.7695], ["S", "4c", 0.3679, 0.25, 0.5723]], "relaxed_in": "r²SCAN", "starting_structure": "a calculated one from the Open Quantum Materials Database"}, "values": {"band_gap_eV": 3.55, "gap_type": "direct", "valence_top_at": "Γ", "conduction_bottom_at": "Γ", "least_direct_gap_eV": 3.55, "band_gap_with_spin_orbit_eV": 3.54}, "ground_state": {"method": "r²SCAN", "program": "dft", "energy_above_hull_meV_per_atom": 58, "band_gap_eV": 3.0, "magnetic_order": "none"}, "notes_on_the_results": {"notes": ["The gap with spin–orbit coupling is HSE06's, less the 0.01 eV that the coupling takes from the gap in r²SCAN on this structure."]}, "run_times": {"this_property": ["HSE06 single point with band energies (24 atoms, 24 k-points, bands at 3 k-points): 33 s on 32 vCPUs (AMD EPYC).", "r²SCAN+SOC single point with band energies (24 atoms, 16 k-points, with a search for the band edges over many further k-points): 24 s on 16 vCPUs (AMD EPYC).", "Together these used 24 vCPU-minutes.", "Of these, the runs added for a study of the band edges with spin–orbit coupling (methods run: r²SCAN+SOC) used 6.4 vCPU-minutes.", "A calculation may also rest on runs that weren't added for it."]}}